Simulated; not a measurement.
{"formula": "Sr2Zn3Ga5", "space_group": "P-4m2", "property": "optical response and colour of a metal", "method": {"name": "r²SCAN", "program": "dft", "known_error": "In our tests on 21 metals, its reflectance near 633 nm missed the measured one by 4 percentage points in the median, but by 19 to 28 in copper, TiN and AuAl₂, and in an earlier test by 38 in VN."}, "notes": ["The spectrum is that of independent particles, without local fields or spin–orbit coupling. The free electrons' damping isn't calculated, but taken as 0.1 eV. The transitions between bands are smeared by 0.1 eV, and their lifetimes, which would smooth peaks and dips, are left out.", "A reflectance is a flat surface's at normal incidence, and the colour is that of its mirror reflection in daylight. They and ε are means over polarisations. The film is free-standing and has that mean ε, and the sunlight is AM1.5G. The sphere is far smaller than the wavelength, and a value for a range is a mean over photon energy. The dip is the lowest clear local minimum from 390 to 750 nm, and its place is only rough.", "The lowest plasmon is taken as the first energy at which ε₁ rises through zero with an ε₂ under 2, or under 5 if that zero is sharp. The strongest peak of energy loss can lie far higher. Over 8 eV ε₁ often grazes zero, so the plasmon can be many eV wide, and another zero could have counted. Its energy hasn't been tested against measurement."], "structure": {"cell": {"a": 4.335, "c": 10.842}, "sites": [["Sr", "2g", 0, 0.5, 0.2487], ["Zn", "1a", 0, 0, 0], ["Zn", "2g", 0, 0.5, 0.8716], ["Ga", "1b", 0.5, 0.5, 0], ["Ga", "1c", 0.5, 0.5, 0.5], ["Ga", "1d", 0, 0, 0.5], ["Ga", "2g", 0, 0.5, 0.6383]], "relaxed_in": "r²SCAN", "starting_structure": "a calculated one from the Alexandria database"}, "values": {"unscreened_plasma_energy_of_free_electrons_eV": 5.57, "least_unscreened_plasma_energy_over_polarisations_eV": 4.06, "polarisation_of_plasmon_and_onset": "across c", "lowest_plasmon_eV": 12.35, "interband_onset_eV": null, "reflectance_percent": {"450 nm": 56, "550 nm": 58, "633 nm": 61, "650 nm": 60}, "permittivity_at_633_nm": {"ε1": -6.9, "ε2": 24}, "dip_in_reflectance": {"wavelength_nm": 440, "reflectance_percent": 56}, "interband_ε2": {"0.5 eV": 61, "0.75 eV": 34, "1 eV": 25, "1.25 eV": 18, "1.5 eV": 14, "2 eV": 22, "3 eV": 17, "5 eV": 5.3}, "plasmonic_quality_−ε1/ε2_at_633_nm": 0.29, "colour_CIELAB": {"L*": 81, "a*": 1, "b*": 1, "C*": 2}, "sunlight_absorbed_by_an_opaque_piece_percent": 36, "daylight_through_a_10_nm_film_percent": 22, "width_of_hyperbolic_range_eV": 0.0, "absorption_of_a_small_sphere_in_water_um2_per_um3": {"400 to 700 nm": 13, "700 to 1350 nm": 6.3}, "mean_interband_ε2_from_800_to_2500_nm": 28}, "ground_state": {"method": "r²SCAN", "program": "dft", "energy_above_hull_meV_per_atom": 25, "magnetic_order": "none"}, "notes_on_the_results": {"notes": ["The free electrons' plasma energy is 5.57 eV (6.2 across c and 4.1 along c). The plasmon is given for light polarised across c, where the crystal conducts best. That polarisation's ε₁ first rises through zero at 1.46 eV, but with an ε₂ of 16 that is too damped to count as a plasmon. The lowest zero that is sharp, or has little loss, is the plasmon at 12.35 eV.", "Up to 8 eV, the mean ε₂ of the transitions between bands has a local peak of 28 at 1.8 eV. For light polarised across c, the ε₂ of the transitions between bands is already over 1 at 0.3 eV, the lowest energy that is looked at, so no onset is given. A clear window, in which it stays under 1 just above the plasmon, is looked for only where the plasmon lies under 5 eV.", "At 633 nm, by axis, ε is −12 + 28i across c and 3.7 + 16i along c. Depending on the polarisation, it reflects 68% across c and 46% along c, a contrast of 22 points.", "Between 0.5 and 5 eV, a small sphere of it in water absorbs with its most prominent peak at 1.48 eV, where its cross-section for each volume is 10 μm² per μm³ and ε is −7.7 + 11i for the polarisation that absorbs most. By 5 eV that cross-section has risen further, to 93. The sphere's plasmon needs ε₁ near −3.5 and a small ε₂.", "From 1.79 eV to 3.00 eV, ε₁ is negative for one polarisation and positive for another, and that is the widest of several such stretches. But to count as hyperbolic it has to be larger in size than ε₂ in both, and no such range is 0.05 eV wide. Within that stretch it comes nearest at 1.93 eV, where ε is −12 + 31i across c and 3.6 + 15i along c.", "The remaining notes are on the crystal's structure and ground state.", "Another structure of this formula, one from Alexandria in space group Ibam, lies 20 meV per atom below the crystal."]}, "run_times": {"this_property": ["r²SCAN single point with independent-particle optics (10 atoms, 294 k-points, 147-point k-mesh for the optics, 131 bands, k·p interpolation between the k-points): 89 s on 4 vCPUs (AMD EPYC)."]}}